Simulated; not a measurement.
{"formula": "La4CoO8", "space_group": "Cmmm", "property": "electric field gradients and quadrupole couplings", "method": {"name": "r²SCAN+U (U = 2.3 eV on Co)", "program": "dft", "known_error": "In our tests on 74 crystals, none a known magnet or with a U, 83 quadrupole couplings lay typically 10% from the measured ones, but small ones can be far off, and in four salts with nearly degenerate d orbitals Fe's Mössbauer splittings were mostly 1.6 to 3 times too large."}, "notes": ["The gradients are for atoms at rest. Vzz is the tensor's principal value of largest size. A coupling is the size of eQVzz/h, for the isotope's tabulated quadrupole moment Q (Stone, IAEA, INDC(NDS)-0833, 2021). A site's number counts its element's sites in the structure's order.", "The gradients are those of the magnetic state, whose order, uneven filling of the orbitals or slight distortion can give a site a gradient or an asymmetry that the structure's symmetry forbids. Where it makes a site's atoms differ, the largest is given. An NQR line leaves out the hyperfine field of that order, which would split it.", "The remaining notes are on the crystal's structure and ground state.", "In our tests on oxides, the gap in r²SCAN with a U missed measured ones by 0.5 eV on average, and was about as often too wide as too narrow.", "r²SCAN+U can choose the wrong magnetic order, or give one to a crystal that really has none."], "caution": "Some of these results are doubtful; see the notes after them.", "values": {"sites": {"La1": {"Vzz_1e21_V_per_m2": -1.36, "asymmetry": 0.9, "isotope": "139La", "quadrupole_coupling_size_MHz": 6.79, "highest_NQR_line_MHz": 1.33}, "La2": {"Vzz_1e21_V_per_m2": -15.8, "asymmetry": 0.18, "isotope": "139La", "quadrupole_coupling_size_MHz": 78.6, "highest_NQR_line_MHz": 16.8}, "Co": {"Vzz_1e21_V_per_m2": -4.65, "asymmetry": 0.14, "Vzz_axis": "along b", "isotope": "59Co", "quadrupole_coupling_size_MHz": 47.3, "highest_NQR_line_MHz": 10.1}, "O1": {"Vzz_1e21_V_per_m2": 7.42, "asymmetry": 0.15, "isotope": "17O", "quadrupole_coupling_size_MHz": 4.59, "highest_NQR_line_MHz": 1.37}, "O2": {"Vzz_1e21_V_per_m2": -4.24, "asymmetry": 0.49, "isotope": "17O", "quadrupole_coupling_size_MHz": 2.62, "highest_NQR_line_MHz": 0.754}, "O3": {"Vzz_1e21_V_per_m2": 6.86, "asymmetry": 0.26, "isotope": "17O", "quadrupole_coupling_size_MHz": 4.25, "highest_NQR_line_MHz": 1.26}}}, "structure": {"cell": {"a": 5.286, "b": 12.746, "c": 5.322}, "sites": [["La", "4i", 0, 0.3662, 0], ["La", "4j", 0, 0.1344, 0.5], ["Co", "2a", 0, 0, 0], ["O", "4i", 0, 0.1601, 0], ["O", "4j", 0, 0.3123, 0.5], ["O", "8o", 0.247, 0, 0.2375]], "relaxed_in": "r²SCAN+U (U = 2.3 eV on Co)", "starting_structure": "a calculated one from the Materials Project"}, "ground_state": {"method": "r²SCAN+U", "program": "dft", "energy_above_hull_meV_per_atom": 66, "magnetic_order": "ferromagnetic", "kind_of_order_is_decided_in_this_method": false}, "notes_on_the_results": {"notes": ["By Löwdin's projections, Co's d orbitals hold 7.14 electrons, and dxy + dx²−y² − (dxz + dyz)/2 − dz² is −0.51, with z along the axis of Vzz. These counts move charge from anions to cations, so they compare only between sites with like neighbours, and to about 0.03 electron. A positive imbalance makes Vzz more positive, but uneven p orbitals, which aren't counted, often outweigh it.", "Where the asymmetry is near 1, Vzz's sign and axis say little.", "The remaining notes are on the crystal's structure and ground state.", "The magnetic order is undecided, since the lowest states are too close to rank with confidence.", "The electrons with a U may settle in several states, and this is the lowest that a search found in this cell."]}, "run_times": {"this_property": ["r²SCAN+U single point with electric field gradients (13 atoms, 240 k-points, spin-polarised): 19 s on 16 vCPUs (AMD EPYC).", "r²SCAN+U single point (13 atoms, 240 k-points, spin-polarised): 26 s on 16 vCPUs (AMD EPYC).", "Together these used 12 vCPU-minutes."]}}